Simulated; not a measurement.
{"formula": "RaF2", "space_group": "Fm-3m", "property": "dielectric response", "method": {"name": "r²SCAN perturbation theory, at 0 K", "program": "dft", "known_error": "In our tests against measurements, in r²SCAN, electronic permittivities of main-group and closed-shell compounds were typically 4% too high (65 crystals), and static ones under 20 were 4% off (85, mostly measured at room temperature)."}, "notes": ["The indices and the reflectance, at normal incidence, hold well below the gap and above the vibrations, and the polarisability is by Clausius and Mossotti's relation.", "The listed frequencies are harmonic, at Γ and transverse, with each degenerate set given once. Stability away from Γ wasn't calculated.", "The values leave out spin–orbit coupling.", "The remaining notes are on the crystal's structure and ground state.", "Nearly all the compounds of Ra from which the hull is built are copies of like elements' compounds, so a missing competing phase is likelier than usual.", "The gap of a halide in r²SCAN is typically 25 to 35% too narrow, by our tests.", "With spin–orbit coupling a gap in r²SCAN is usually too narrow, so it needn't be nearer the real one than the gap without."], "values": {"static_permittivity": 7.75, "electronic_permittivity": 2.29, "ionic_permittivity": 5.46, "refractive_index": 1.51, "principal_refractive_indices": [1.515, 1.515, 1.515], "birefringence": 0.0, "reflectance_below_the_gap": 0.042, "electronic_polarisability_Å3_per_formula_unit": 4.7, "static_permittivity_tensor": [[7.75, 0, 0], [0, 7.75, 0], [0, 0, 7.75]], "electronic_permittivity_tensor": [[2.29, 0, 0], [0, 2.29, 0], [0, 0, 2.29]], "born_charges_e": [{"site": "Ra", "mean": 2.61}, {"site": "F", "mean": -1.31}], "infrared_active_frequencies_cm-1": [170], "permittivity_that_each_adds": [5.46], "other_optical_frequencies_cm-1": [228], "highest_polar_longitudinal_frequency_cm-1": 313}, "structure": {"cell": {"a": 6.391}, "sites": [["Ra", "4a", 0, 0, 0], ["F", "8c", 0.25, 0.25, 0.25]], "relaxed_in": "r²SCAN", "starting_structure": "a measured one from the Crystallography Open Database"}, "ground_state": {"method": "r²SCAN", "program": "dft", "energy_above_hull_meV_per_atom": 0, "magnetic_order": "none"}, "notes_on_the_results": {"notes": ["The ions' part of the static permittivity comes from the vibration at 170 cm⁻¹, whose kinetic energy is 86% F and 14% Ra.", "The lowest optical vibration's kinetic energy is 86% F and 14% Ra, and the highest one's 100% F.", "The structure's symmetry forbids piezoelectricity."]}, "run_times": {"this_property": ["r²SCAN DFPT Γ-point phonons, permittivity and Born charges with their ground state (3 atoms, 5×5×5 k-mesh): 27 s on 4 vCPUs (Intel Xeon)."]}}